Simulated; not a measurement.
{"formula": "SnICl", "space_group": "Pnma", "property": "Bader charges", "method": {"name": "r²SCAN+rVV10, with Bader's analysis of the density", "program": "our DFT code", "known_error": "In our tests on over 100 crystals, our DFT code's and VASP's mean charges of an element differed by 0.01 e in the median, and by about 0.3 e at most, in perchlorates, where our DFT code's match a calculation with all the electrons."}, "notes": ["A Bader charge is not an oxidation state: in a salt it's usually smaller, and in an alloy it also counts how the atoms share the space.", "Our own script averages the atoms' charges, and gives any maximum of the density on a bond between two like atoms of a non-metal or metalloid to those atoms.", "The values leave out spin–orbit coupling.", "The remaining notes are on the crystal's structure and ground state.", "The gap of a halide in r²SCAN+rVV10 is typically 25 to 35% too narrow, by our tests.", "With spin–orbit coupling a gap in r²SCAN+rVV10 is usually too narrow, so it needn't be nearer the real one than the gap without."], "structure": {"cell": {"a": 8.525, "b": 4.384, "c": 10.139}, "sites": [["Sn", "4c", 0.1422, 0.25, 0.1489], ["I", "4c", 0.4901, 0.25, 0.83], ["Cl", "4c", 0.357, 0.25, 0.4466]], "relaxed_in": "r²SCAN+rVV10", "starting_structure": "a calculated one from the Materials Project"}, "values": {"mean_charges_e": {"Sn": 1.17, "I": -0.48, "Cl": -0.69}, "mean_basin_volumes_Å3": {"Sn": 24.3, "I": 43.1, "Cl": 27.4}}, "ground_state": {"method": "r²SCAN+rVV10", "program": "our DFT code", "energy_above_hull_meV_per_atom": 0, "magnetic_order": "none"}, "run_times": {"this_property": ["Our DFT code, r²SCAN+rVV10 single point with Bader charges (12 atoms, 108 k-points): 27 s on 4 vCPUs (AMD EPYC)."]}}